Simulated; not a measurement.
{"formula": "Zr3Pd4Zn2", "space_group": "C2/m", "property": "optical response and colour of a metal", "method": {"name": "r²SCAN", "program": "dft", "known_error": "In our tests on 21 metals, its reflectance near 633 nm missed the measured one by 4 percentage points in the median, but by 19 to 28 in copper, TiN and AuAl₂, and in an earlier test by 38 in VN."}, "notes": ["The spectrum is that of independent particles, without local fields or spin–orbit coupling. The free electrons' damping isn't calculated, but taken as 0.1 eV. The transitions between bands are smeared by 0.1 eV, and their lifetimes, which would smooth peaks and dips, are left out.", "A reflectance is a flat surface's at normal incidence, and the colour is that of its mirror reflection in daylight. They and ε are means over polarisations. The film is free-standing and has that mean ε, and the sunlight is AM1.5G. The sphere is far smaller than the wavelength, and a value for a range is a mean over photon energy.", "The lowest plasmon is taken as the first energy at which ε₁ rises through zero with an ε₂ under 2, or under 5 if that zero is sharp. The strongest peak of energy loss can lie far higher. Over 8 eV ε₁ often grazes zero, so the plasmon can be many eV wide, and another zero could have counted. Its energy hasn't been tested against measurement."], "structure": {"cell": {"a": 8.243, "b": 4.673, "c": 8.276, "beta": 101.34}, "sites": [["Zr", "2a", 0, 0, 0], ["Zr", "4i", 0.3728, 0, 0.2666], ["Pd", "4i", 0.0469, 0, 0.3375], ["Pd", "4i", 0.3119, 0, 0.9242], ["Zn", "4i", 0.2717, 0, 0.5983]], "relaxed_in": "r²SCAN", "starting_structure": "a calculated one from the Alexandria database"}, "values": {"unscreened_plasma_energy_of_free_electrons_eV": 2.96, "least_unscreened_plasma_energy_over_polarisations_eV": 2.85, "polarisation_of_plasmon_and_onset": "none, as they are those of the mean ε", "lowest_plasmon_eV": 12.46, "interband_onset_eV": null, "reflectance_percent": {"450 nm": 41, "550 nm": 47, "633 nm": 53, "650 nm": 53}, "permittivity_at_633_nm": {"ε1": -2.2, "ε2": 16}, "interband_ε2": {"0.5 eV": 82, "0.75 eV": 51, "1 eV": 38, "1.25 eV": 29, "1.5 eV": 21, "2 eV": 15, "3 eV": 11, "5 eV": 13}, "plasmonic_quality_−ε1/ε2_at_633_nm": 0.14, "colour_CIELAB": {"L*": 74, "a*": 2, "b*": 6, "C*": 7}, "sunlight_absorbed_by_an_opaque_piece_percent": 44, "daylight_through_a_10_nm_film_percent": 32, "width_of_hyperbolic_range_eV": 0.0, "absorption_of_a_small_sphere_in_water_um2_per_um3": {"400 to 700 nm": 18, "700 to 1350 nm": 5.9}, "mean_interband_ε2_from_800_to_2500_nm": 42}, "ground_state": {"method": "r²SCAN", "program": "dft", "energy_above_hull_meV_per_atom": 69, "magnetic_order": "none"}, "notes_on_the_results": {"notes": ["The free electrons' plasma energy is 2.96 eV (3.1 at 32° from a, 3.0 along b and 2.8 at 43° from c). The mean ε₁ first rises through zero at 2.23 eV, but with an ε₂ of 13 that is too damped to count as a plasmon. The lowest zero that is sharp, or has little loss, is the plasmon at 12.46 eV.", "The mean ε₂ of the transitions between bands is already over 1 at 0.3 eV, the lowest energy that is looked at, so no onset is given. A clear window, in which it stays under 1 just above the plasmon, is looked for only where the plasmon lies under 5 eV.", "At 633 nm, depending on the polarisation, the reflectance runs from 50 to 55%, a contrast of 5 points.", "The absorption of a small sphere of it in water has no strong, clear peak between 0.5 and 5 eV, but rises to 40 μm² per μm³ by 5 eV. The sphere's plasmon needs ε₁ near −3.5 and a small ε₂.", "From 2.12 eV to 2.59 eV, ε₁ is negative for one polarisation and positive for another, and that is the widest of several such stretches. But to count as hyperbolic it has to be larger in size than ε₂ in both, and no such range is 0.05 eV wide. Within that stretch it comes nearest at 2.22 eV, where ε is −1.5 + 14i at 29° from c and 1.2 + 12i at 18° from a."]}, "run_times": {"this_property": ["r²SCAN single point with independent-particle optics (9 atoms, 405 k-points, 149 bands, k·p interpolation between the k-points): 4.0 min on 4 vCPUs (Intel Xeon)."]}}